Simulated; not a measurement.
{"formula": "Bi3Pt3O11", "space_group": "Pn-3", "property": "electric field gradients and quadrupole couplings", "method": {"name": "r²SCAN", "program": "dft", "known_error": "In our tests on 74 crystals, 83 quadrupole couplings of various elements lay typically 10% from the measured ones, and within 25% four times in five, though small ones can be far off."}, "notes": ["The gradients are for atoms at rest. Vzz is the tensor's principal value of largest size. A coupling is the size of eQVzz/h, for the isotope's tabulated quadrupole moment Q (Stone, IAEA, INDC(NDS)-0833, 2021, and for Bi arXiv:2503.19488). A site's number counts its element's sites in the structure's order. The gradients are calculated with harder PAW data than usual, which can change the gradients at elements other than Bi by about a tenth.", "Spin–orbit coupling is left out, which can move the gradients at and beside Bi and Pt. In our tests it moved some heavy elements' by next to nothing, and Bi's in Bi₂Se₃ by over half."], "caution": "Some of these results are doubtful; see the notes after them.", "values": {"sites": {"Bi1": {"Vzz_1e21_V_per_m2": 11.1, "asymmetry": 0.0, "Vzz_axis": "along ⟨111⟩ (towards a neighbouring O)", "isotope": "209Bi", "quadrupole_coupling_size_MHz": 113, "highest_NQR_line_MHz": 18.8}, "Bi2": {"Vzz_1e21_V_per_m2": -50.5, "asymmetry": 0.0, "Vzz_axis": "along ⟨111⟩", "isotope": "209Bi", "quadrupole_coupling_size_MHz": 516, "highest_NQR_line_MHz": 86.0}, "Pt": {"Vzz_1e21_V_per_m2": null}, "O1": {"Vzz_1e21_V_per_m2": -1.6, "asymmetry": 0.0, "isotope": "17O", "quadrupole_coupling_size_MHz": 0.987, "highest_NQR_line_MHz": 0.296}, "O2": {"Vzz_1e21_V_per_m2": -13.9, "asymmetry": 0.34, "isotope": "17O", "quadrupole_coupling_size_MHz": 8.61, "highest_NQR_line_MHz": 2.53}, "O3": {"Vzz_1e21_V_per_m2": 9.36, "asymmetry": 0.72, "isotope": "17O", "quadrupole_coupling_size_MHz": 5.79, "highest_NQR_line_MHz": 1.61}}}, "structure": {"origin_choice": 2, "cell": {"a": 9.41}, "sites": [["Bi", "4b", 0, 0, 0], ["Bi", "8e", 0.3825, 0.3825, 0.3825], ["Pt", "12g", 0.0923, 0.75, 0.25], ["O", "8e", 0.1476, 0.1476, 0.1476], ["O", "12f", 0.6055, 0.25, 0.25], ["O", "24h", 0.0389, 0.0824, 0.7557]], "relaxed_in": "r²SCAN", "starting_structure": "a calculated one from the Materials Project"}, "ground_state": {"method": "r²SCAN", "program": "dft", "energy_above_hull_meV_per_atom": 0, "magnetic_order": "none"}, "notes_on_the_results": {"notes": ["In 10²¹ V/m², Vzz comes out as +4.67 (asymmetry 0.18) at Pt. That isn't given as a value, since it's what is left of large parts that cancel, on which our codes have disagreed.", "By Löwdin's projections, Bi1's p orbital along the axis of Vzz holds 0.51 electrons, and the two across it 0.53 each on average; Bi2's p orbital along the axis of Vzz holds 0.63 electrons, and the two across it 0.50 each on average. These counts move charge from anions to cations, so they compare only between sites with like neighbours, and to about 0.03 electron. In our tests an imbalance of under 0.2 electron followed the gradient poorly.", "At O1, O2 and O3, a coarser mesh of k-points may change the gradient by up to a quarter, or by 0.04 × 10²¹ V/m² where it is small.", "The remaining notes are on the crystal's structure and ground state.", "The ground state's Fermi level lies about 0.2 eV below a gap of about 1.3 eV, with 4 holes between them for every 68 atoms."]}, "run_times": {"this_property": ["r²SCAN single point with electric field gradients, 2 runs (68 atoms, 800 eV cutoff): 80 s (5×5×5 k-mesh) and 2.4 min (128 k-points) on 16 vCPUs (AMD EPYC).", "r²SCAN single point (68 atoms, 108 k-points): 50 s on 16 vCPUs (AMD EPYC).", "Together these used 73 vCPU-minutes."]}}